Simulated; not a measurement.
{"formula": "Pt3Ge", "space_group": "I4/mcm", "property": "surface energy and work function", "of": {"face": "(1 1 0)", "terminations": ["Pt, with 2 Pt at 0.46 Å beneath it as cut", "Pt2Ge2, with Pt at 1.50 Å beneath it as cut"]}, "method": {"name": "r²SCAN on a slab", "program": "dft", "known_error": "In our r²SCAN tests, work functions were 0.2 eV too low on average and up to 0.7 (37 faces of 16 crystals), and five elements' mean surface energies within 21% of measurement; compounds' are untested."}, "notes": ["The surface stress is rough: in our test on one face of a metal, it went from 0.8 to 1.9 N/m with the mesh and the thickness.", "The slab's two sides differ, so its energy and stress are their means, and any pair of numbers is in the order of the terminations.", "The slab is bare and stoichiometric. A learned potential (PET-OMat) chose its cut and starting positions, from which r²SCAN relaxed it, with its middle held. A reconstruction may have been missed, and no other thickness was tried.", "The values leave out spin–orbit coupling.", "The remaining notes are on the crystal's structure and ground state.", "A real form can lie above another if it is made at high pressure or temperature. DFT can also misrank two forms, as r²SCAN puts rutile above anatase, and hcp Co above bcc."], "caution": "The crystal's structure or ground state is in some doubt; see the notes after the results.", "values": {"mean_surface_energy_J_per_m2": 1.74, "work_function_eV": [5.46, 4.73], "mean_tensile_surface_stress_averaged_over_directions_N_per_m": 2.5, "outer_atoms_move_out_from_slab_middle_A": [{"Pt": -0.23}, {"Ge": 0.05, "Pt": -0.1}]}, "structure": {"cell": {"a": 5.531, "c": 7.989}, "sites": [["Pt", "4a", 0, 0, 0.25], ["Pt", "8h", 0.1914, 0.6914, 0], ["Ge", "4b", 0, 0.5, 0.25]], "relaxed_in": "r²SCAN", "starting_structure": "a calculated one from the Materials Project", "slab": {"atoms": 24, "thickness_A": 11.7, "surface_cell": {"a": 5.59, "b": 5.59, "gamma": 91.2}}}, "ground_state": {"method": "r²SCAN", "program": "dft", "energy_above_hull_meV_per_atom": 13, "magnetic_order": "none"}, "notes_on_the_results": {"notes": ["The cut breaks 28.8 Pt–Pt (2.83 to 2.99 Å) and 19.2 Pt–Ge (2.50 to 2.77 Å) bonds per nm², besides 6.4 Pt–Ge (3.13 Å) contacts, for the two new faces together.", "Another cut of this face gives 1.71 J/m².", "The remaining notes are on the crystal's structure and ground state.", "Another structure of this formula, one built by analogy with a form of Pt₃Si, in space group C2/m, lies 11 meV per atom below the crystal.", "Spin–orbit coupling takes the ground state's density of states at the Fermi level from 0.17 to 0.20 per eV per atom."]}, "run_times": {"this_property": ["The learned potential PET-OMat, first guess at the structure, which DFT may not use (8 atoms): 7 s on 4 vCPUs (Intel Xeon).", "The learned potential PET-OMat, screening and relaxations of candidate slabs, 3 runs (at most 112 atoms): from 41 s (1 face) to 3.2 min (12 faces) on 16 vCPUs, summing to 5.0 min.", "r²SCAN relaxation in a fixed cell, 5 runs (cell with vacuum): from 57 s to 3.7 min (both of those: 24 atoms, 49 k-points, 4 steps) on 16 vCPUs, summing to 12 min.", "r²SCAN single point, 6 runs: from 25 s to 68 s (both of those: 24 atoms, 100 k-points, cell with vacuum) on 16 vCPUs (AMD EPYC), summing to 4.4 min.", "r²SCAN single point, 3 runs (8 atoms): from 40 s (1,700 k-points) to 62 s (1,500 k-points) on 4 vCPUs (AMD EPYC), summing to 2.4 min.", "Together these used 6.0 vCPU-hours.", "These runs were for 5 cuts of its faces together."]}}